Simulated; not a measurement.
{"title": "SiBr₂ leaving (*Si)₂SiBr₂, on Si(111), with one H on each top Si atom (after 1 HBr)", "sort": "desorption of a product", "process": "chemical etching, by neutral molecules or atoms in a vacuum, with no ions, light or solvent", "equation": "(*Si)₂SiBr₂ → the surface without it + SiBr₂(g)", "notation": "A star marks an atom that is bound to the rest of the solid, a dot a dangling bond, and (g) one molecule or atom in the gas.", "surface": "Si(111), with one H on each top Si atom. On the reacting Si atom, Br took the place of H. The surface had already been through (*Si)₃SiBr + HBr(g) → (*Si)₂SiBr₂ + *SiH. Each earlier step gave the lowest such product that a search found, whatever its barrier.", "series": [{"series": "A surface atom desorbs with its end groups (the atom's end groups: Br₂; the atom's bonds to the solid: 2; the earlier steps: 1 × HBr; what leaves with it: Br₂)", "what_changes": "the surface and its site", "here": "Si(111), with one H on each top Si atom; site 1; (*Si)₂SiBr₂"}, {"series": "A surface atom desorbs with its end groups (the surface: Si(111), with one H on each top Si atom; the site: 1; the atom's end groups: X₂; the atom's bonds to the solid: 2; the earlier steps: 1 × HX; what leaves with it: X₂)", "what_changes": "the halogen X", "here": "Br"}], "method": {"slab": "The slab was cut from the bulk crystal, with 3 bilayers and an H-capped back. The lowest bilayer and its H are held. For this record DFT relaxed all but the 27 held atoms of the slab's 74 (Si₅₄H₁₈Br₂), in a periodic cell of 11.53 by 11.53 Å at 120° (1.15 nm²) that is 25 Å high. The cell's sides and the held atoms' places were set beforehand, with our DFT code, another plane-wave PAW code.", "dft": "Plane-wave PAW DFT in VASP 6.6.1, with a cutoff of 500 eV, a 2×2 mesh of k-points shifted from Γ by 0.5 and 0.5 of a step, Gaussian smearing of 0.01 eV and a dipole correction. Each gas is one molecule in a box, at the same cutoff. The PAW datasets are VASP's Br_GW, H_GW and Si, whose projectors are applied in real space on slabs. Structures were converged on r²SCAN+rVV10's own forces, to 0.03 eV/Å unless a doubt says otherwise, by our optimiser, in which a learned potential only chooses the next point. Each energy is then a single point from a fresh start, with its total moment held at a whole number. Where a closed shell on a slab had orbitals that polarise easily, or a narrow gap, a start with opposed moments was tried too, and a triplet if that won, if the gap was narrow or, in r²SCAN+rVV10, if one atom had filled and empty levels close together. A molecule with a small gap was tried at other total moments. Other methods began from r²SCAN+rVV10's moments, and on a slab kept an open shell's total. The lowest state is given, and that search can miss a lower one. The values in HSE06-D3(BJ), rev-vdW-DF2 and RPBE are such single points on r²SCAN+rVV10's structures, and not those methods' own minima or saddles. RPBE has no dispersion term, so can put a state that dispersion binds, as it does a large adsorbed molecule, far too high. Short launches in RPBE start each run, seed its spins, and print the charges of r²SCAN+rVV10's orbitals, which they then hold still. Their energies and forces, of which VASP can warn, aren't used. HSE06's exact exchange is on VASP's coarser grid (PRECFOCK = Fast), which by an estimate puts about 1% of such cases off by 0.02 to 0.05 eV, or over 10% of a small value.", "search": "Paths were searched with the potential PET-MAD (PET-MAD-S 1.6, learned from r²SCAN without spin), with D3(BJ) added. From 2 choices of reacting atoms it relaxed 125 poses with the bonds half made, tried to climb from 7 of them to saddles, and drove the bonds from 10 other starts, and found 12 paths, repeats included. The choices were of these sorts: directly; with its two neighbours drawn together. 2 of the lowest paths were then tried in DFT. The record gives the lowest, preferring those without side reactions. Each saddle has a negative curvature in DFT, and was followed down on both sides. A lower path, or another reaction altogether, may exist. Beside those counts, a second search from 24 new starts, with another learned potential, offered DFT no further path. The lowest product was also sought by a second search, from new starts.", "zero_point_terms": "They are harmonic, from the vibrations of 15 atoms at and around the reacting bonds, with all the others held. DFT's are from central differences of 0.03 Å, which soften the turning of an X–H, so that a free H₂'s or HF's reads up to about 200i cm⁻¹. "}, "known_errors": ["Against seven measured activation energies of eliminations from silanes, halodisilanes and germanes in the gas, r²SCAN+rVV10 with zero-point terms was off by 0.18 eV on average (8%), and missed our mark on the changes between like reactions (0.28 eV off, or about 100% of their mean size). On those molecules ωB97M-V (7%) and CCSD(T) (5%) met our marks. Taking SiF₂, SiCl₂, GeCl₂ or GeBr₂ out of a whole dimer on a perfect (100) terrace needed about twice the energy that their measured desorption temperatures imply (2.1 eV or 93% more, for an assumed prefactor of 10¹⁴ per second), which missed our mark, so a real face probably loses them by another route. These checks, and any counts of repeated searches, are from calculations in our DFT code, another code. The quickest 26 of 28 steps that were searched afresh in both codes had the same sort of outcome, though in one a search found only a part of the path. Their r²SCAN+rVV10 barriers and other energies differed by a mean 0.018 eV (under 2%), and by at most 0.05 eV but for two reaction energies (0.13 and 0.28 eV), whose searches probably found different products. The other 2 weren't compared.", "In a random 44 steps with a whole barrier, a harder search from another seed moved that by a mean 0.04 eV (3%), and lowered no highest saddle by over 0.05 eV, but in two it found only a barrier 0.3 or 0.5 eV (5 or 48%) higher. Of eight with a partial or stray path, it lowered one by 1.05 eV (75% of those barriers' mean). Of 11 with no barrier, it gave a saddle in one. ", "Energies are electronic ones, extrapolated to no smearing, with no zero-point, thermal or entropy terms and no spin–orbit coupling. They hold for this slab and coverage, and the slab's size wasn't varied for this case.", "A surface that earlier steps prepared may not be in its lowest form. "], "doubts": ["Some of these results are doubtful; see the notes after them."], "reacting_bonds": {"mechanism_searched": "The reacting Si atom and its Br₂ are drawn away from every atom that holds them.", "site_and_mechanism": "with its two neighbours drawn together", "bonds_to_break": ["Si46–Si43", "Si46–Si45"], "pairs_that_the_search_drew_together": ["Si43–Si45"]}, "outcome": "One saddle was found on the path. The step's largest rise is from the surface before the step to the products apart.", "values": [{"quantity": "barrier", "definition": "The energy of the saddle less that of the surface before the step.", "eV": {"r²SCAN+rVV10": 2.68, "HSE06-D3(BJ)": 2.78, "rev-vdW-DF2": 2.26, "RPBE": 1.77}, "agreement": "The slab's 3 methods with dispersion span 0.52 eV, or 19% of r²SCAN+rVV10's value.", "zero_point_term_to_add_eV": {"r²SCAN+rVV10": -0.09}}, {"quantity": "reverse barrier", "definition": "The energy of the saddle less that of the path's end.", "eV": {"r²SCAN+rVV10": 0.2, "HSE06-D3(BJ)": 0.2, "rev-vdW-DF2": 0.17, "RPBE": 0.09}, "agreement": "The slab's 3 methods with dispersion span 0.03 eV, or 15% of r²SCAN+rVV10's value.", "zero_point_term_to_add_eV": {"r²SCAN+rVV10": 0.0}}, {"quantity": "largest rise", "definition": "Each method's own largest rise from one state to a later one, between the reactants and the products, among the states that it calculated. In r²SCAN+rVV10 it's from the surface before the step to the products apart.", "eV": {"r²SCAN+rVV10": 3.07, "HSE06-D3(BJ)": 3.39, "rev-vdW-DF2": 2.7, "RPBE": 1.77}, "agreement": "The slab's 3 methods with dispersion span 0.69 eV, or 22% of r²SCAN+rVV10's value.", "zero_point_term_to_add_eV": {"r²SCAN+rVV10": -0.09}}, {"quantity": "reaction energy", "definition": "The energy of the products apart less that of the surface before the step. It's negative where the step releases energy. The surface after is the lowest of 2 relaxed forms.", "eV": {"r²SCAN+rVV10": 3.07, "HSE06-D3(BJ)": 3.39, "rev-vdW-DF2": 2.7, "RPBE": 1.58}, "agreement": "The slab's 3 methods with dispersion agree on the sign, and span 0.69 eV, or 22% of r²SCAN+rVV10's value. RPBE, without dispersion, has the same sign as r²SCAN+rVV10.", "zero_point_term_to_add_eV": {"r²SCAN+rVV10": -0.09}}, {"quantity": "reaction energy before anything leaves", "definition": "The energy of the path's end less that of the surface before the step.", "eV": {"r²SCAN+rVV10": 2.49, "HSE06-D3(BJ)": 2.59, "rev-vdW-DF2": 2.09, "RPBE": 1.68}, "agreement": "The slab's 3 methods with dispersion agree on the sign, and span 0.50 eV, or 20% of r²SCAN+rVV10's value. RPBE, without dispersion, has the same sign as r²SCAN+rVV10.", "zero_point_term_to_add_eV": {"r²SCAN+rVV10": -0.09}}, {"quantity": "desorption energy of what leaves", "definition": "The energy of the products apart less that of the path's end. It includes the surface's relaxation afterwards, and no barrier to it was searched for.", "eV": {"r²SCAN+rVV10": 0.59, "HSE06-D3(BJ)": 0.8, "rev-vdW-DF2": 0.61, "RPBE": -0.11}, "agreement": "The slab's 3 methods with dispersion agree on the sign, and span 0.21 eV, or 36% of r²SCAN+rVV10's value. RPBE, without dispersion, has the opposite sign to r²SCAN+rVV10.", "zero_point_term_to_add_eV": {"r²SCAN+rVV10": 0.0}}], "rate_constants": {"about": "log₁₀ of rates in s⁻¹ over one saddle at one site, by harmonic transition-state theory. Each takes its method's energies, and r²SCAN+rVV10's quantum vibrations of the atoms that the zero-point terms cover, with those under 50 cm⁻¹ raised to that. The spread is that of the methods with dispersion. It isn't the whole error, since tunnelling, other paths, anharmonic motion and the other atoms' entropy are left out. None is given where a barrier is too low for the theory, or from a molecule that the method binds by under 3kT. They haven't been checked against measurements, and aren't rates of growth or etching.", "tables": [{"of": "From the surface before the step over the saddle. The products lie above this saddle, so the whole step can be far slower.", "rates": [{"celsius": 25, "log10_per_second": {"r²SCAN+rVV10": -30.1, "HSE06-D3(BJ)": -31.9, "rev-vdW-DF2": -23.0, "RPBE": -14.7}, "spread_in_decades": 8.9}, {"celsius": 250, "log10_per_second": {"r²SCAN+rVV10": -10.9, "HSE06-D3(BJ)": -11.9, "rev-vdW-DF2": -6.8, "RPBE": -2.1}, "spread_in_decades": 5.1}, {"celsius": 600, "log10_per_second": {"r²SCAN+rVV10": -0.6, "HSE06-D3(BJ)": -1.2, "rev-vdW-DF2": 1.8, "RPBE": 4.7}, "spread_in_decades": 3.0}]}, {"of": "Backwards from the path's end over the saddle.", "rates": [{"celsius": 25, "log10_per_second": {"r²SCAN+rVV10": 9.0, "HSE06-D3(BJ)": 9.1, "rev-vdW-DF2": 9.4, "RPBE": null}, "spread_in_decades": 0.4}, {"celsius": 250, "log10_per_second": {"r²SCAN+rVV10": 10.6, "HSE06-D3(BJ)": 10.6, "rev-vdW-DF2": 10.8, "RPBE": null}, "spread_in_decades": 0.2}, {"celsius": 600, "log10_per_second": {"r²SCAN+rVV10": 11.4, "HSE06-D3(BJ)": 11.5, "rev-vdW-DF2": 11.6, "RPBE": null}, "spread_in_decades": 0.2}]}]}, "notes": ["A separate search over sites and conformers found no product of this equation alone that lies more than 0.05 eV below this path's.", "The first search's path had its top at +2.68 eV from the surface before the step in r²SCAN+rVV10, and a saddle at which none of the step's bonds was clearly changing. So the search was repeated from another seed. That gave a path whose saddles and end reach +2.70 eV, and whose reaction energy, with any further reactions, is +3.07 eV. It was less sound or not clearly better, so this record gives the first. The first's reaction energy is +3.07 eV."], "states": {"about": "All of these are r²SCAN+rVV10's, unless a key names another method. An atom's number is its place in the cell, and a bonded neighbour is any atom within about 1.3 times the sum of the covalent radii, which at a saddle can be a mere contact. Energies count from the surface before the step, with any arriving gas far away. An imaginary wavenumber is from DFT's curvature along a direction that the optimiser's model gave, so its size is roughly a lower limit. Stiff vibrations are the harmonic ones above 1300 cm⁻¹, of the atoms around the reacting bonds alone. A slab's gap and edges are those of the whole thin slab at its k-points, surface states and underside included, so they aren't the material's own. Those points omit Γ, so they can overstate even the slab's gap, and serve only to compare states. Where a molecule has no bound empty level, its LUMO is a state of its box. The dipole is the whole cell's, and is positive where its positive end is on top. Bader's charges are left out where their basins were doubtful, and on a slab with covalent bonds between like atoms, where their signs can mislead. Hirshfeld's are on another scale, and are usually several times smaller. ", "in_order": [{"state": "the surface before the step", "is": "a minimum", "energy_eV": 0.0, "lengths_Å": {"Si46–Si43": 2.39, "Si46–Si45": 2.39, "Si43–Si45": 3.88}, "stiff_vibrations_per_cm": [2154, 2157, 2193, 2194], "bonded_neighbours_Å": {"Si43": "Si47 2.35, Si52 2.35, Si46 2.39, Si28 2.41", "Si45": "Si48 2.35, Si54 2.35, Si46 2.39, Si30 2.41", "Si46": "Br73 2.26, Br72 2.29, Si45 2.39, Si43 2.39"}, "hirshfeld_charges_e": {"Si43": 0.01, "Si45": 0.01, "Si46": 0.16}, "gap_eV": {"r²SCAN+rVV10": 1.48, "HSE06-D3(BJ)": 1.91}, "band_edges_from_the_vacuum_eV": {"r²SCAN+rVV10": {"highest_filled": -5.39, "lowest_empty": -3.91}, "HSE06-D3(BJ)": {"highest_filled": -5.64, "lowest_empty": -3.73}}, "dipole_e_Å": -0.19}, {"state": "the path's start", "is": "a minimum", "energy_eV": 0.0, "lengths_Å": {"Si46–Si43": 2.39, "Si46–Si45": 2.39, "Si43–Si45": 3.88}}, {"state": "the saddle", "is": "a saddle", "energy_eV": 2.68, "lengths_Å": {"Si46–Si43": 4.83, "Si46–Si45": 3.98, "Si43–Si45": 3.29}, "stiff_vibrations_per_cm": [2094, 2144, 2151, 2157], "bonded_neighbours_Å": {"Si43": "Si52 2.33, Si28 2.34, Si47 2.43", "Si45": "Si54 2.33, Si30 2.34, Si48 2.43", "Si46": "Br72 2.25, Br73 2.27"}, "hirshfeld_charges_e": {"Si43": 0.03, "Si45": 0.02, "Si46": 0.25}, "gap_eV": {"r²SCAN+rVV10": 0.72, "HSE06-D3(BJ)": 1.05}, "dipole_e_Å": -0.08}, {"state": "the path's end", "is": "a minimum", "energy_eV": 2.49, "lengths_Å": {"Si46–Si43": 5.43, "Si46–Si45": 4.3, "Si43–Si45": 3.2}, "stiff_vibrations_per_cm": [1681, 2149, 2151, 2180], "bonded_neighbours_Å": {"Si43": "Si52 2.33, Si28 2.34, Si47 2.44", "Si45": "Si54 2.32, Si30 2.34, Si48 2.45", "Si46": "H71 1.87, Br72 2.28, Br73 2.30"}, "hirshfeld_charges_e": {"Si43": 0.04, "Si45": 0.03, "Si46": 0.2}, "gap_eV": {"r²SCAN+rVV10": 0.78, "HSE06-D3(BJ)": 1.13}, "dipole_e_Å": -0.28, "other_bonds_since_the_reactants": "Si46–H71 formed"}, {"state": "the surface after the step", "is": "a minimum", "lengths_Å": {"Si43–Si45": 3.29}, "stiff_vibrations_per_cm": [2142, 2144, 2145, 2149], "bonded_neighbours_Å": {"Si43": "Si52 2.33, Si28 2.34, Si47 2.43", "Si45": "Si54 2.33, Si30 2.34, Si48 2.43"}, "hirshfeld_charges_e": {"Si43": 0.03, "Si45": 0.03}, "gap_eV": {"r²SCAN+rVV10": 0.76, "HSE06-D3(BJ)": 1.09}, "band_edges_from_the_vacuum_eV": {"r²SCAN+rVV10": {"highest_filled": -5.02, "lowest_empty": -4.26}, "HSE06-D3(BJ)": {"highest_filled": -5.2, "lowest_empty": -4.11}}, "dipole_e_Å": 0.0}, {"state": "the leaving gas", "is": "a molecule of SiBr₂", "bonded_neighbours_Å": {"Si46": "Br72 2.25, Br73 2.25"}, "hirshfeld_charges_e": {"Si46": 0.23}, "homo_lumo_gap_eV": {"r²SCAN+rVV10": 2.97, "HSE06-D3(BJ)": 3.72}}]}, "structures": {"about": "Positions in Å of the reacting groups and the atoms that hold them, with the vacuum along +z. The minima and saddles are r²SCAN+rVV10's. The slab is periodic in its plane, so two bonded atoms may be printed a cell apart.", "the path's start": "Si28 1.95 5.52 11.52; Si30 3.83 2.26 11.52; Si43 1.83 5.51 13.93; Si45 3.77 2.15 13.92; Si46 3.25 4.09 15.21; Si47 1.88 7.76 14.59; Si48 5.75 1.07 14.59; Si52 -0.17 4.43 14.52; Si54 1.83 0.96 14.52; H71 1.79 0.69 15.98; Br72 1.94 3.33 16.93; Br73 4.78 4.97 16.62", "the saddle": "Si28 1.93 5.51 11.42; Si30 3.82 2.25 11.42; Si43 2.02 5.29 13.74; Si45 3.67 2.44 13.75; Si46 3.23 2.78 17.69; Si47 1.99 7.59 14.51; Si48 5.66 1.26 14.51; Si52 0.02 4.38 14.52; Si54 1.88 1.15 14.49; H71 1.88 1.12 15.99; Br72 1.20 2.86 18.68; Br73 3.64 4.97 17.31", "the path's end": "Si28 1.93 5.50 11.41; Si30 3.81 2.25 11.41; Si43 2.04 5.26 13.73; Si45 3.67 2.51 13.73; Si46 2.37 1.60 17.72; Si47 2.01 7.57 14.51; Si48 5.64 1.27 14.50; Si52 0.03 4.39 14.53; Si54 1.90 1.16 14.41; H71 2.03 1.07 15.97; Br72 0.18 2.06 18.13; Br73 3.19 3.67 17.15"}, "notes_on_the_results": {"doubts": ["At the saddle none of the step's own bonds is clearly forming or breaking: each is either well beyond a bond's length or little changed by the unstable mode, in which Si46 moves most. So it's either a very loose saddle or that of another motion on the way, such as a group's turning. Values that rest on it are this path's, and a better path may lie lower."]}, "run_times": ["r²SCAN+rVV10 relaxation in VASP, with the learned potential PET-MAD choosing the steps, 2 runs (72 atoms): 312 to 493 s each on 16 vCPUs (AMD EPYC).", "r²SCAN+rVV10 single point in VASP, after a rough start in RPBE, 15 runs (71 to 74 atoms): 190 to 2,238 s each on 32 vCPUs (AMD EPYC, Intel Xeon).", "search for the lowest product with the learned potential PET-MAD and D3(BJ), 2 runs (74 atoms): 86 to 114 s each on 16 vCPUs (AMD EPYC).", "r²SCAN+rVV10 relaxation of a molecule in VASP, with the learned potential PET-MAD choosing the steps, 3 runs (2 to 3 atoms): 61 to 152 s each on 8 vCPUs (AMD EPYC).", "r²SCAN+rVV10 single point of a molecule in VASP, after a rough start in RPBE, 3 runs (2 to 3 atoms): 95 to 252 s each on 8 vCPUs (AMD EPYC).", "r²SCAN+rVV10 relaxation in VASP, with the learned potential PET-MAD choosing the steps, 7 runs (71 to 74 atoms): 233 to 905 s each on 32 vCPUs (AMD EPYC, Intel Xeon).", "relaxations with the learned potential PET-MAD and D3(BJ) (74 atoms): 90 s on 8 vCPUs (AMD EPYC).", "search for the step's paths with the learned potential PET-MAD and D3(BJ), 2 runs (74 atoms): 1,347 to 1,856 s each on 16 vCPUs (AMD EPYC).", "starts for a second search with the learned potential PET-MAD and D3(BJ), 2 runs (74 atoms): 96 to 129 s each on 8 vCPUs (AMD EPYC).", "searches for saddles and their ends with a learned potential, and not DFT, 2 runs (74 atoms): 19 to 23 s each on one shared H100.", "r²SCAN+rVV10 search for saddles and their ends in VASP, with the learned potential PET-MAD choosing the steps, 2 runs (74 atoms): 9,602 to 42,218 s each on 32 vCPUs (AMD EPYC).", "first guesses at the step's saddles with the learned potential PET-MAD and D3(BJ) (74 atoms): 173 s on 16 vCPUs (AMD EPYC).", "relaxations with a learned potential, and not DFT (71 atoms): 4 s on one shared H100.", "checks of the proposed structures with the learned potential PET-MAD and D3(BJ) (74 atoms): 27 s on 8 vCPUs (AMD EPYC).", "rev-vdW-DF2 single point of a molecule in VASP, after a rough start in RPBE, 2 runs (3 atoms): 91 to 120 s each on 8 vCPUs (AMD EPYC).", "RPBE single point of a molecule in VASP, after a rough start in RPBE, 2 runs (3 atoms): 57 to 71 s each on 8 vCPUs (AMD EPYC).", "HSE06-D3(BJ) single point of a molecule in VASP, after a rough start in RPBE, 2 runs (3 atoms): 76 to 99 s each on 8 vCPUs (AMD EPYC).", "rev-vdW-DF2 single point in VASP, after a rough start in RPBE, 5 runs (71 to 74 atoms): 226 to 775 s each on 16 vCPUs (AMD EPYC, Intel Xeon).", "RPBE single point in VASP, after a rough start in RPBE, 5 runs (71 to 74 atoms): 186 to 487 s each on 16 vCPUs (AMD EPYC, Intel Xeon).", "HSE06-D3(BJ) single point in VASP, after a rough start in RPBE, 5 runs (71 to 74 atoms): 878 to 2,980 s each on 32 vCPUs (AMD EPYC, Intel Xeon).", "r²SCAN+rVV10 force constants by finite differences in VASP, 5 runs (71 to 74 atoms): 4,275 to 8,922 s each on 32 vCPUs (AMD EPYC, Intel Xeon).", "r²SCAN+rVV10 force constants by finite differences in VASP, 2 runs (3 atoms): 423 to 586 s each on 8 vCPUs (AMD EPYC)."]}